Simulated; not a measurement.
{"formula": "Ba5Ga2Si2", "space_group": "Ima2", "property": "electric field gradients and quadrupole couplings", "method": {"name": "r²SCAN", "program": "dft", "known_error": "In our tests on 74 crystals, none a known magnet or with a U, 83 quadrupole couplings lay typically 10% from the measured ones, but small ones can be far off, and in four salts with nearly degenerate d orbitals Fe's Mössbauer splittings were mostly 1.6 to 3 times too large."}, "notes": ["The gradients are for atoms at rest. Vzz is the tensor's principal value of largest size. A coupling is the size of eQVzz/h, for the isotope's tabulated quadrupole moment Q (Stone, IAEA, INDC(NDS)-0833, 2021). A site's number counts its element's sites in the structure's order."], "caution": "Some of these results are doubtful; see the notes after them.", "values": {"sites": {"Ba1": {"Vzz_1e21_V_per_m2": -8.02, "asymmetry": 0.22, "isotope": "137Ba", "quadrupole_coupling_size_MHz": 45.8, "highest_NQR_line_MHz": 23.1}, "Ba2": {"Vzz_1e21_V_per_m2": 9.95, "asymmetry": 0.73, "isotope": "137Ba", "quadrupole_coupling_size_MHz": 56.8, "highest_NQR_line_MHz": 30.8}, "Ba3": {"Vzz_1e21_V_per_m2": -9.42, "asymmetry": 0.85, "isotope": "137Ba", "quadrupole_coupling_size_MHz": 53.8, "highest_NQR_line_MHz": 30.0}, "Ga": {"Vzz_1e21_V_per_m2": 5.88, "asymmetry": 0.97, "isotope": "69Ga", "quadrupole_coupling_size_MHz": 24.3, "highest_NQR_line_MHz": 13.9}, "Si1": {"Vzz_1e21_V_per_m2": -0.84, "asymmetry": 0.45}, "Si2": {"Vzz_1e21_V_per_m2": 1.89, "asymmetry": 0.49}}}, "structure": {"cell": {"a": 18.287, "b": 10.133, "c": 7.113}, "sites": [["Ba", "4b", 0.25, 0.0608, 0], ["Ba", "8c", 0.0804, 0.2121, 0.3501], ["Ba", "8c", 0.1307, 0.6308, 0.0001], ["Ga", "8c", 0.0641, 0.549, 0.5395], ["Si", "4a", 0, 0, 0.7347], ["Si", "4b", 0.25, 0.1136, 0.5326]], "relaxed_in": "r²SCAN", "starting_structure": "a calculated one from the Alexandria database"}, "ground_state": {"method": "r²SCAN", "program": "dft", "energy_above_hull_meV_per_atom": 111, "magnetic_order": "ferromagnetic", "kind_of_order_is_decided_in_this_method": false}, "notes_on_the_results": {"notes": ["The run for the nuclei lost most of the crystal's weak moments, so its values aren't those of the magnetic state.", "At Ba1, Ba2, Ba3, Si1 and Si2, a coarser mesh of k-points may change the gradient by up to a quarter, or by 0.04 × 10²¹ V/m² where it is small.", "Where the asymmetry is near 1, Vzz's sign and axis say little.", "The remaining notes are on the crystal's structure and ground state.", "The magnetic order is undecided, since the lowest states are too close to rank with confidence. DFT often gives a metal weak moments that the real one lacks, so this one's may not be real."]}, "run_times": {"this_property": ["r²SCAN single point with electric field gradients, 2 runs (18 atoms, spin-polarised): 4.5 min (135 k-points) and 7.5 min (320 k-points) on 16 vCPUs (Intel Xeon).", "r²SCAN single point, 2 runs (18 atoms, 135 k-points, spin-polarised): 4.9 to 5.5 min each on 16 vCPUs (Intel Xeon).", "Together these used 6.0 vCPU-hours."]}}